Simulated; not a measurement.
{"formula": "Sr2SnS3F2", "space_group": "Pnma", "property": "an insulator's band gap by Slater's half-occupation idea, a semilocal stand-in for GW", "method": {"name": "the DFT-1/2 method, starting from the crystal as relaxed in r²SCAN", "program": "VASP 6.6.1; Quantum ESPRESSO 7.5 for the free atoms' tabulated potentials", "run_in": "PBEsol-1/2", "in_general": "Ferreira, Marques and Teles's method (2008) adds to PBEsol the change in an atom's potential on losing half an electron, cut off to give the widest gap. It is self-consistent, without spin–orbit coupling. Against Tran and Blaha's measured gaps (2017), ours average 0.3 eV too wide for 32 semiconductors (at worst 1.0), and too narrow for five wide-gap oxides (0.5), seven wide-gap halides (1.0), and copper(I) oxide and halides (0.9). Quantum ESPRESSO's atomic code gives that change in the potential, and VASP the levels. Our own scripts trim the change, add it to the PAW data, choose the shells and radii, and find the band edges.", "caveats": ["Its base functional and its rule for d shells were kept here partly because the alternatives overshot measured gaps further, and this crystal may have been among those compared."]}, "caution": "Some of these results are doubtful; see the notes after them.", "structure": {"cell": {"a": 5.967, "b": 18.898, "c": 5.975}, "sites": [["Sr", "8d", 0.2469, 0.073, -0.0024], ["Sn", "4c", 0.343, 0.25, 0.5727], ["S", "4c", 0.2511, 0.25, -0.0238], ["S", "8d", 0.2571, 0.6326, -0.0137], ["F", "8d", 0.0008, 0.4997, 0.2525]], "relaxed_in": "r²SCAN", "starting_structure": "a measured one from the Crystallography Open Database"}, "values": {"band_gap_in_PBEsol-1/2_in_eV": 2.81, "excess_of_the_least_direct_gap_over_the_band_gap_in_PBEsol-1/2_in_eV": 0}, "notes_on_the_results": {"notes": ["Band gap in PBEsol-1/2, by VASP, on the structure that r²SCAN gave: 2.81 eV, direct, at Γ.", "In plain PBEsol, the valence top's projection on the atoms' orbitals is 92% S p. Half an electron was taken from S 3p.", "The radius was scanned on a coarser k-mesh, where plain PBEsol gives a gap of 2.05 eV. With S 3p's potential cut off at 1.57, 1.83 and 2.14 Å, the gap is 2.61, 2.80 and 2.74 eV, so 1.91 Å was taken, at the peak of a curve through those.", "With the correction, the projection is 83% S p and 12% F p at the valence top, and 42% S p, 36% Sn s and 10% S s at the conduction bottom. Both edges have much S p in them. The correction lowers all of a shell's orbitals alike, so the method is unreliable for such a gap.", "Band gap in r²SCAN itself, by our DFT code in the ground state: 2.53 eV, direct, at Γ."], "on_the_method": {"caveats": ["With the correction, the projection is 83% S p and 12% F p at the valence top, and 42% S p, 36% Sn s and 10% S s at the conduction bottom. Both edges have much S p in them. The correction lowers all of a shell's orbitals alike, so the method is unreliable for such a gap."]}}, "run_times": {"this_calculation": ["VASP, PBEsol-1/2 ground state and band-edge search, with the coarser runs that choose the correction (32 atoms, 16 k-points): 26 min on 16 vCPUs (Intel Xeon)."]}}